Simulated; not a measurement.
{"reaction": "Zn(NMe2)2 + H2S → Zn(NMe2)(SH) + HNMe2", "what": "Exchange of NMe2 in bis(dimethylamido)zinc with H2S, in the gas", "ligands": {"NMe2": "dimethylamido", "SH": "sulfanyl"}, "about": "Each species is calculated as one uncharged molecule in vacuum, in its lowest form found, whatever its form in a real solid, liquid or vapour. Molecules are chosen to fill series, and some have never been made.", "series": ["Exchange of X in ZnX2 with H2S, in the gas", "Exchange of NMe2 in Zn(NMe2)2 with a co-reactant, in the gas"], "method": {"program": "The DFT code, in Gaussian basis sets, with all electrons and scalar relativity (X2C).", "structures": "Shapes, conformers and spins were searched with the learned potential OrbMol-v2. The lowest few of each spin were then relaxed in PBE0-D3(BJ), which also gave the harmonic vibrations. That used x2c-TZVPPall on C and H, and the energies' basis on other atoms.", "energies": "Single points on those structures, each with a search for lower electronic states, in x2c-TZVPPall (quadruple zeta from K on) with added diffuse functions, and with no counterpoise correction. Open shells are unrestricted, and so is a singlet where that lowers it. Each species has the spin that is lowest in ωB97M-V, which is the main method. ωB97M(2) is a double hybrid.", "CCSD(T)": "On restricted Hartree–Fock orbitals, in x2c-TZVPPall, plus MP2's change on going to x2c-QZVPPall with added diffuse functions. Hf to Hg instead have cc-pwCVTZ-PP and cc-pwCVQZ-PP, with core potentials. The valence is correlated, with any shells just under it, and the rest is frozen. It isn't extrapolated to a complete basis.", "thermal_terms": "An ideal gas at 1 bar, of rigid rotors with PBE0-D3(BJ)'s unscaled harmonic vibrations. The entropy of modes under about 100 cm⁻¹ is damped by Grimme's formula. Only one conformer counts, so entropies and free energies of floppy molecules are rough. All the methods share these terms, and the spin–orbit shift.", "charges_and_bond_orders": "Intrinsic charges and spin populations come from the DFT code's own form of intrinsic atomic orbitals, and bond orders are Wiberg–Mayer indices in similar orbitals.", "spin_orbit_coupling": "Only degenerate radicals' first-order lowering is counted, from their PBE0 orbitals, or for a free atom from the DFT code's built-in PBE atom."}, "check_against_measurements": "This reaction counts as unchecked, as the check had too few cases like it. On 30 measured exchange enthalpies (nearly all the mean, per ligand, of replacing all of a centre's halides, methyls or hydrides with HF or water), ωB97M-V is off by a mean of 5 kJ/mol (11%), and passes the marks that were set beforehand.", "check_of_the_search": "Of 139 random reactions that were searched again, with 2.5 times the effort and other random starts, 0 of 263 species and 2 of 32 saddles came out over 4 kJ/mol lower. The largest fall in a barrier was 41 kJ/mol (13%). The reaction enthalpies moved by a mean of 0.1 kJ/mol (0.04%). That leaves out 1 whose repeat hadn't ended.", "products_less_reactants": {"enthalpy_at_298_K_kJ_per_mol": {"ωB97M-V": -82.6, "PBE0-D3(BJ)": -86.2, "r²SCAN-D4": -81.9, "ωB97M(2)": -78.8, "CCSD(T)": -73.0}, "agreement": "The 5 values agree on its sign. They span 13 kJ/mol, or 16% of ωB97M-V's.", "its_parts_kJ_per_mol": {"ωB97M-V electronic energy": -93.2, "spin–orbit shift": 0.0, "PBE0-D3(BJ) zero-point energy": 13.9, "heating to 298 K": -3.3}, "PBE0-D3(BJ)_entropy_at_298_K_J_per_mol_K": 26, "ωB97M-V_Gibbs_energy_at_1_bar_kJ_per_mol": {"298 K": -90, "500 K": -97, "700 K": -104}, "D3(BJ)_dispersion's_part_of_PBE0's_value_kJ_per_mol": 2.5}, "barrier": {"path": "One step, in the reactant's spin, in which one molecule of the co-reactant binds to the centre, and passes a hydrogen to the leaving ligand's donor atom. No other mechanism was searched, and one may be faster. Any complex of the two reactants isn't calculated here. Where a Lewis acid meets a base such as NH3 or H2O, the barrier from their complex can be higher by 100 kJ/mol or more.", "search": "It's the lowest found in 24 tries with the learned potential OrbMol-v2, refined in PBE0-D3(BJ). It was followed downhill to both sides in PBE0-D3(BJ) too. ", "check_against_measurements": "This kind of step is unchecked, as the check had no such case. A check on 9 measured activation energies (of β-hydride elimination from alkyls of B, Al and Ga, and of the decay of SiH4, Si2H6 and GeH4) missed its marks, as only 5 gave a saddle in PBE0. With ωB97M-V added for such saddles, 9 of the same cases give one, and ωB97M-V is off by a mean of 10 kJ/mol (6.3%), and most on Si2H6, whose saddle lies under its products. Its changes between like molecules are 83% off, and too few are clear for a verdict.", "notes": ["The saddle lies below the separate reactants, which first bind to each other."], "from_the_separate_reactants_to_the_saddle_without_tunnelling": {"enthalpy_at_298_K_kJ_per_mol": {"ωB97M-V": -10.8, "PBE0-D3(BJ)": -23.6, "r²SCAN-D4": -25.4, "ωB97M(2)": -10.8, "CCSD(T)": -13.6}, "agreement": "The 5 values agree on its sign. They span 15 kJ/mol, or 136% of ωB97M-V's.", "its_parts_kJ_per_mol": {"ωB97M-V electronic energy": -11.4, "spin–orbit shift": 0.0, "PBE0-D3(BJ) zero-point energy": 4.5, "heating to 298 K": -3.9}, "PBE0-D3(BJ)_entropy_at_298_K_J_per_mol_K": -141, "ωB97M-V_Gibbs_energy_at_1_bar_kJ_per_mol": {"298 K": 31, "500 K": 60, "700 K": 89}, "D3(BJ)_dispersion's_part_of_PBE0's_value_kJ_per_mol": -12.7}, "saddle_in_PBE0-D3(BJ)": {"imaginary_wavenumber_cm⁻¹": 82, "breaking": [{"bond": "S–H", "length_Å": 1.42, "order": 0.78}, {"bond": "Zn–N", "length_Å": 1.86, "order": 0.43}], "forming": [{"bond": "N–H", "length_Å": 1.75, "order": 0.18}, {"bond": "Zn–S", "length_Å": 2.927, "order": 0.08}], "moving_hydrogen's_intrinsic_charge_e": 0.14, "centre's_intrinsic_charge_e": 1.33, "atoms_Å": "Zn 0.000 0.000 0.000; C -1.016 -0.629 -2.584; N 0.128 -0.379 -1.750; C 1.365 -0.439 -2.479; H -1.946 -0.577 -2.014; H -0.973 -1.626 -3.049; H -1.094 0.101 -3.405; H 1.390 0.294 -3.300; H 1.523 -1.430 -2.932; H 2.214 -0.232 -1.825; C -1.046 -0.699 2.566; N -0.358 0.315 1.798; C -0.772 1.647 2.183; H -0.874 -0.546 3.640; H -0.675 -1.695 2.313; H -2.135 -0.699 2.412; H -1.831 1.855 1.970; H -0.623 1.796 3.261; H -0.175 2.402 1.663; S 2.654 0.357 1.182; H 1.392 0.320 1.832; H 2.801 -0.974 1.275"}}, "rates": {"method": "Transition-state theory for this one path, with no tunnelling or recrossing, for a free precursor molecule in 100 Pa of the co-reactant. It's capped where the step or its reverse would outrun the collisions of hard spheres 5 Å across. Where the two bind by over about 90 kJ/mol, most of the precursor can be held as their complex, and reacts more slowly than this. It's the forward rate alone, in the high-pressure limit, so a small molecule at a reactor's pressure can be far slower, and a surface far faster. The rates aren't checked against measurements, and an error of 10 kJ/mol changes one 8-fold at 300 °C. The methods share their entropies, whose error can be tenfold too, and isn't in the spread.", "200 °C": {"log10_of_the_rate_per_s": {"ωB97M-V": 3.8, "PBE0-D3(BJ)": 5.2, "r²SCAN-D4": 5.4, "ωB97M(2)": 3.8, "CCSD(T)": 4.1}, "spread_across_methods_in_powers_of_ten": 1.6, "in_ωB97M-V": {"set_by": "the saddle", "ΔH_kJ_per_mol": -10, "log10_of_the_prefactor_of_exp(−ΔH/RT)_per_s": 2.6}}, "300 °C": {"log10_of_the_rate_per_s": {"ωB97M-V": 3.6, "PBE0-D3(BJ)": 4.8, "r²SCAN-D4": 4.9, "ωB97M(2)": 3.6, "CCSD(T)": 3.9}, "spread_across_methods_in_powers_of_ten": 1.3, "in_ωB97M-V": {"set_by": "the saddle", "ΔH_kJ_per_mol": -10, "log10_of_the_prefactor_of_exp(−ΔH/RT)_per_s": 2.7}}, "400 °C": {"log10_of_the_rate_per_s": {"ωB97M-V": 3.5, "PBE0-D3(BJ)": 4.5, "r²SCAN-D4": 4.7, "ωB97M(2)": 3.5, "CCSD(T)": 3.7}, "spread_across_methods_in_powers_of_ten": 1.1, "in_ωB97M-V": {"set_by": "the saddle", "ΔH_kJ_per_mol": -9, "log10_of_the_prefactor_of_exp(−ΔH/RT)_per_s": 2.8}}}, "species": [{"species": "Zn(NMe2)2", "name": "bis(dimethylamido)zinc", "formula": "C4H12N2Zn", "spin": "singlet", "starts_relaxed": {"by the learned potential": 32, "by DFT, until clearly higher": 1}, "in_PBE0-D3(BJ)": {"bonds_to_the_centre": [{"ligand": "NMe2", "count": 2, "distances_Å": {"Zn–N": 1.789}, "bond_order": 0.53, "relaxed_force_constant_N_per_m": 369, "ligand's_intrinsic_charge_e": -0.67}], "angles_degrees": {"N–Zn–N": [180]}, "centre's_charge_e": {"intrinsic": 1.35, "Bader": 1.06}, "dipole_moment_D": 0.02, "highest_filled_level_eV": -5.71, "orbital_gap_eV": 5.3, "zero_point_energy_kJ_per_mol": 426.5, "entropy_at_298_K_J_per_mol_K": 416, "strongest_harmonic_infrared_bands_[cm⁻¹,km/mol]": [[1024, 211], [1242, 122], [2952, 576], [2974, 270], [3097, 111]], "atoms_Å": "Zn 0.000 0.000 0.000; C -0.659 -0.551 -2.719; N 0.353 -0.356 -1.717; C 1.683 -0.451 -2.254; H -1.662 -0.479 -2.292; H -0.576 -1.540 -3.196; H -0.591 0.198 -3.524; H 1.865 0.302 -3.037; H 1.869 -1.436 -2.711; H 2.437 -0.305 -1.479; C -0.507 -0.682 2.718; N -0.347 0.342 1.721; C -0.506 1.664 2.261; H 0.228 -0.580 3.531; H -0.382 -1.678 2.289; H -1.505 -0.648 3.184; H -1.504 1.808 2.706; H 0.229 1.873 3.054; H -0.380 2.427 1.491"}}, {"species": "H2S", "name": "hydrogen sulfide", "formula": "H2S", "smiles": "S", "spin": "singlet"}, {"species": "Zn(NMe2)(SH)", "name": "(dimethylamido)(sulfanyl)zinc", "formula": "C2H7NSZn", "spin": "singlet", "starts_relaxed": {"by the learned potential": 32, "by DFT, until clearly higher": 1}, "in_PBE0-D3(BJ)": {"bonds_to_the_centre": [{"ligand": "NMe2", "count": 1, "distances_Å": {"Zn–N": 1.794}, "bond_order": 0.51, "relaxed_force_constant_N_per_m": 364, "ligand's_intrinsic_charge_e": -0.68}, {"ligand": "SH", "count": 1, "distances_Å": {"Zn–S": 2.134}, "bond_order": 0.61, "relaxed_force_constant_N_per_m": 224, "ligand's_intrinsic_charge_e": -0.6}], "angles_degrees": {"N–Zn–S": [179]}, "centre's_charge_e": {"intrinsic": 1.28, "Bader": 0.96}, "dipole_moment_D": 1.43, "highest_filled_level_eV": -5.95, "orbital_gap_eV": 5.2, "zero_point_energy_kJ_per_mol": 237.2, "entropy_at_298_K_J_per_mol_K": 376, "strongest_harmonic_infrared_bands_[cm⁻¹,km/mol]": [[1020, 109], [1240, 62], [2960, 266], [2985, 121], [3097, 50]], "atoms_Å": "Zn 0.000 0.000 0.000; C 0.427 -2.782 -0.464; N 0.739 -1.606 0.303; C 1.723 -1.854 1.322; H 1.315 -3.186 -0.974; H -0.321 -2.571 -1.231; H 0.027 -3.588 0.171; H 1.945 -0.949 1.892; H 1.383 -2.618 2.039; H 2.672 -2.214 0.896; S -0.917 1.898 -0.334; H 0.020 2.299 -1.210"}}, {"species": "HNMe2", "name": "dimethylamine", "formula": "C2H7N", "smiles": "CNC", "spin": "singlet"}], "run_times": ["search over shapes, conformers and spins, with the learned potential OrbMol-v2, 4 runs (3 to 19 atoms): 16 to 106 s each on 4 vCPUs (AMD EPYC).", "PBE0-D3(BJ) relaxations and vibrations, in the DFT code (19 atoms): 145 s on 8 vCPUs (AMD EPYC).", "single points in four functionals, with PBE0's charges and bond orders, in the DFT code, 2 runs (19 to 22 atoms): 110 to 189 s each on 8 vCPUs (AMD EPYC).", "PBE0-D3(BJ) relaxations and vibrations, in the DFT code, 3 runs (3 to 12 atoms): 8 to 122 s each on 4 vCPUs (AMD EPYC).", "single points in four functionals, with PBE0's charges and bond orders, in the DFT code, 3 runs (3 to 12 atoms): 10 to 95 s each on 4 vCPUs (AMD EPYC).", "CCSD(T) in a triple-zeta basis, and MP2 in a quadruple-zeta one, in the DFT code, 2 runs (12 to 19 atoms): 73 to 446 s each on 16 vCPUs (AMD EPYC).", "CCSD(T) in a triple-zeta basis, and MP2 in a quadruple-zeta one, in the DFT code (3 atoms): 7 s on 4 vCPUs (AMD EPYC).", "CCSD(T) in a triple-zeta basis, and MP2 in a quadruple-zeta one, in the DFT code (10 atoms): 11 s on 8 vCPUs (AMD EPYC).", "search for the saddle point, with the learned potential OrbMol-v2 (22 atoms): 262 s on 4 vCPUs (Intel Xeon).", "PBE0-D3(BJ) saddle search and vibrations, in the DFT code (22 atoms): 524 s on 8 vCPUs (AMD EPYC).", "CCSD(T) in a triple-zeta basis, and MP2 in a quadruple-zeta one, in the DFT code (22 atoms): 761 s on 32 vCPUs (AMD EPYC)."]}